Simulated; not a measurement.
{"formula": "ZnMn3F8", "space_group": "C222", "property": "magnetic ground state among collinear orders", "method": {"name": "r²SCAN+U (U = 1.7 eV on Mn)", "program": "dft", "known_error": "On oxides and halides with a U in our tests, it told rightly whether a magnet has a net moment or is an antiferromagnet in 158 of 184, missed measured ordered moments by 0.3 μB on average, and gave an order to 10 of 11 that really have none. Its competing phases and elements may have used one too. Put on one zero, their energies agreed within 0.13 meV per atom in nine of ten, but about one magnetic run in fifty ended in another state."}, "notes": ["The moments are spins alone, and a site's is that within a sphere whose radius is about 0.4 of its atom's shortest bond.", "A label such as Mn1 counts that element's sites, in the structure's order.", "In our tests on five chlorides and bromides, the gap in r²SCAN with a U was up to 1.5 eV too narrow. We have tested no fluoride, whose gap may be several eV too narrow."], "caution": "Some of these results are doubtful; see the notes after them.", "structure": {"cell": {"a": 5.61, "b": 9.978, "c": 6.242}, "sites": [["Zn", "2a", 0, 0, 0], ["Mn", "2d", 0, 0, 0.5], ["Mn", "4k", 0.25, 0.25, 0.2466], ["F", "4g", 0, 0.2066, 0], ["F", "4h", 0, 0.2136, 0.5], ["F", "8l", 0.2346, 0.0348, 0.2411]], "relaxed_in": "r²SCAN+U (U = 1.7 eV on Mn)", "starting_structure": "a calculated one from the Alexandria database"}, "values": {"magnetic_order": "ferrimagnetic", "kind_of_order_is_decided_in_this_method": false, "net_moment_μB_per_formula_unit": 5.0, "magnetisation_T": 0.33, "site_moments_μB": {"Mn1": 4.26, "Mn2": [4.28, -4.28], "F3": [0.05, 0.01]}, "list_of_orders": [{"order": "the ground state's order (spins opposed in half of the Mn1–Mn2 pairs at 3.27 Å, all of the Mn2–Mn2 pairs at 4.16 Å, all at 4.23 Å and none of the Mn1–Mn1 pairs at 5.72 Å)", "energy_meV_per_magnetic_atom": -6.6}, {"order": "spins opposed in half of the Mn1–Mn2 pairs at 3.27 Å, all of the Mn2–Mn2 pairs at 4.16 Å, all at 4.23 Å and all of the Mn1–Mn1 pairs at 5.72 Å", "energy_meV_per_magnetic_atom": -6.5}, {"order": "spins opposed in none of the Mn1–Mn2 pairs at 3.27 Å, all of the Mn2–Mn2 pairs at 4.16 Å, none at 4.23 Å and none of the Mn1–Mn1 pairs at 5.72 Å", "energy_meV_per_magnetic_atom": -4.4}, {"order": "parallel spins", "energy_meV_per_magnetic_atom": 0}]}, "ground_state": {"method": "r²SCAN+U", "program": "dft", "energy_above_hull_meV_per_atom": 82}, "notes_on_the_results": {"notes": ["By their coarse meshes of k-points, the list's energies can be several meV off.", "The magnetic order is undecided, since the lowest states are too close to rank with confidence. One of them has opposed spins and no net moment, and the values are for another. Spins are opposed in half of the Mn1–Mn2 pairs at 3.27 Å and in all of the Mn2–Mn2 pairs at 4.16 Å. The pairs that F bridges at over 140° are Mn–F–Mn at 4.16 Å (156°) and 4.23 Å (161°), all opposed.", "This is the lowest state found from ten collinear starts. The list's distances and energies, per Mn, are from rougher runs with fewer k-points, on the structure relaxed from parallel spins. With the full k-points, and relaxed only where that promised a gain, this state lies 6.6 meV per Mn below parallel spins. Relaxing this order promised next to no gain, so its structure is the one to which the parallel start relaxed. The gap depends on the order: in r²SCAN+U and on the same k-points, another state, with opposed spins and no net moment, has a gap that is 0.13 eV wider. The list leaves out further states, from −3.4 up."]}}